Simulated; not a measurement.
{"material": "amorphous Ti₀.₆Zr₀.₄O₁.₂₂N₀.₅₂ on 4H-SiC", "family": "amorphous insulators on GaN and silicon carbide", "design": {"channel": "4H-SiC", "host": "Ti", "guest": "Zr", "share": 0.4, "nitrogen": 0.3}, "what": "one periodic stack of amorphous Ti₀.₆Zr₀.₄O₁.₂₂N₀.₅₂ and 4H-SiC(0001), with two interfaces", "formula": "Ti22Zr15C120H24N22O53Si120", "method": "Quenched from the melt with the learned potential PET-MAD, and partly relaxed in r²SCAN with the channel's inner planes held. The barriers use this stack's line-up, HSE06 edges for the channel, and dielectric-dependent PBE0 edges for the vibrating glass. The channel is two mirrored halves, whose backs are capped with hydrogen and face each other across a gap.", "check_against_measurements": {"summary": "Barriers for holes were compared with 18 photoemission values from three groups, mostly of simple oxides on GaN. A change of insulator within one group's values was 0.63 eV off, against 1.03 eV for predicting no change, but among the metal oxides alone it was hardly better than predicting no change. Barriers for electrons failed the same check (1.6 eV off, no better than no change), and oxynitrides, the interface's own dipole and the other properties are unchecked.", "properties": {"barrier for holes": {"bar": "missed, with an error in a change of 0.63 eV, where 0.5 was allowed and predicting no change gives 1.03", "least_change_taken_as_resolved": "0.65 eV"}}, "failed": {"barrier for electrons": "an error in a change of 1.63 eV, against a bar of 0.50 and 1.60 for predicting no change"}}, "known_limit": "Against 12 measured cases on GaN and SiC, ten of this method's conduction edges were within about 0.8 eV, as often high as low. MgO's was about 3 eV too low, and that of an oxide of Al and Ti 1.5 eV too high. So a change in the barrier for electrons between insulators was no better than predicting none.", "caveats": ["By our own rule, a cell is partly crystallised if its cations' strongest Bragg peak is over half a perfect crystal's. Glassy ones have 0.15 to 0.4 of it, and some lie between.", "The hybrid's gaps of these glasses can miss those of real films by about 2 eV either way. Silica's is 9.9 eV against a measured 8.9 (Afanas'ev and Stesmans, 2000), and MgO's barriers on GaN are 2.3 eV for holes and 0.1 for electrons, against a measured 1.2 and 2.8 (Supardan and colleagues, 2019)."], "quench_ps": 13.8, "partly_crystallised": false, "strongest_bragg_peak_of_the_cations": 0.324, "barriers_ev": {"electrons": -0.495, "holes": 0.618}, "r2scan_gap_at_one_k_point_ev": 1.676, "largest_force_left_ev_angstrom": 0.186, "structure_from_learned_potential": {"lattice_angstrom": [[9.228, 5.328, 0.0], [-9.228, 5.328, 0.0], [0.0, 0.0, 43.795]], "sites_fractional": [["Si", 0.9984, 0.4979, 0.6247], ["Si", 0.1646, 0.8363, 0.626], ["Si", 0.9977, 0.9999, 0.6257], ["Si", 0.1669, 0.3341, 0.6258], ["Si", 0.3364, 0.6671, 0.6263], ["Si", 0.3317, 0.1679, 0.6264], ["Si", 0.4979, 0.4985, 0.6265], ["Si", 0.6663, 0.8365, 0.6258], ["Si", 0.4963, 0.9961, 0.6263], ["Si", 0.6653, 0.3356, 0.6249], ["Si", 0.835, 0.6684, 0.6245], ["Si", 0.8348, 0.1669, 0.6264], ["C", 0.1674, 0.668, 0.6129], ["C", 0.333, 0.0011, 0.6117], ["C", 0.1653, 0.1671, 0.6118], ["C", 0.3324, 0.5, 0.6114], ["C", 0.4991, 0.8332, 0.611], ["C", 0.4984, 0.333, 0.6111], ["C", 0.6657, 0.6674, 0.6124], ["C", 0.8329, 0.001, 0.6111], ["C", 0.6655, 0.1658, 0.6131], ["C", 0.8332, 0.5001, 0.6104], ["C", 0.9999, 0.8354, 0.6105], ["C", 0.0001, 0.3325, 0.6112], ["Si", 0.167, 0.6671, 0.5688], ["Si", 0.3333, 0.0003, 0.5685], ["Si", 0.1665, 0.1668, 0.5685], ["Si", 0.3331, 0.5, 0.5684], ["Si", 0.4997, 0.8332, 0.5682], ["Si", 0.4995, 0.3332, 0.5683], ["Si", 0.6662, 0.6668, 0.5687], ["Si", 0.8333, 0.0002, 0.5683], ["Si", 0.6663, 0.1661, 0.5689], ["Si", 0.8332, 0.5, 0.5678], ["Si", 0.0002, 0.834, 0.568], ["Si", 0.0, 0.3328, 0.5682], ["C", 0.1667, 0.5, 0.554], ["C", 0.3333, 0.8333, 0.554], ["C", 0.1667, 1.0, 0.554], ["C", 0.3333, 0.3333, 0.554], ["C", 0.5, 0.6667, 0.554], ["C", 0.5, 0.1667, 0.554], ["C", 0.6667, 0.5, 0.554], ["C", 0.8333, 0.8333, 0.554], ["C", 0.6667, 1.0, 0.554], ["C", 0.8333, 0.3333, 0.554], ["C", 0.0, 0.6667, 0.554], ["C", 0.0, 0.1667, 0.554], ["Si", 0.1667, 0.5, 0.5108], ["Si", 0.3333, 0.8333, 0.5108], ["Si", 0.1667, 1.0, 0.5108], ["Si", 0.3333, 0.3333, 0.5108], ["Si", 0.5, 0.6667, 0.5108], ["Si", 0.5, 0.1667, 0.5108], ["Si", 0.6667, 0.5, 0.5108], ["Si", 0.8333, 0.8333, 0.5108], ["Si", 0.6667, 1.0, 0.5108], ["Si", 0.8333, 0.3333, 0.5108], ["Si", 0.0, 0.6667, 0.5108], ["Si", 0.0, 0.1667, 0.5108], ["C", 0.1667, 0.6667, 0.4964], ["C", 0.3333, 0.0, 0.4964], ["C", 0.1667, 0.1667, 0.4964], ["C", 0.3333, 0.5, 0.4964], ["C", 0.5, 0.8333, 0.4964], ["C", 0.5, 0.3333, 0.4964], ["C", 0.6667, 0.6667, 0.4964], ["C", 0.8333, 0.0, 0.4964], ["C", 0.6667, 0.1667, 0.4964], ["C", 0.8333, 0.5, 0.4964], ["C", 0.0, 0.8333, 0.4964], ["C", 0.0, 0.3333, 0.4964], ["Si", 0.1667, 0.6667, 0.4533], ["Si", 0.3333, 0.0, 0.4533], ["Si", 0.1667, 0.1667, 0.4533], ["Si", 0.3333, 0.5, 0.4533], ["Si", 0.5, 0.8333, 0.4533], ["Si", 0.5, 0.3333, 0.4533], ["Si", 0.6667, 0.6667, 0.4533], ["Si", 0.8333, 0.0, 0.4533], ["Si", 0.6667, 0.1667, 0.4533], ["Si", 0.8333, 0.5, 0.4533], ["Si", 0.0, 0.8333, 0.4533], ["Si", 0.0, 0.3333, 0.4533], ["C", 1.0, 0.5, 0.439], ["C", 0.1667, 0.8333, 0.439], ["C", 0.0, 0.0, 0.439], ["C", 0.1667, 0.3333, 0.439], ["C", 0.3333, 0.6667, 0.439], ["C", 0.3333, 0.1667, 0.439], ["C", 0.5, 0.5, 0.439], ["C", 0.6667, 0.8333, 0.439], ["C", 0.5, 1.0, 0.439], ["C", 0.6667, 0.3333, 0.439], ["C", 0.8333, 0.6667, 0.439], ["C", 0.8333, 0.1667, 0.439], ["Si", 1.0, 0.5, 0.3958], ["Si", 0.1667, 0.8333, 0.3958], ["Si", 0.0, 0.0, 0.3958], ["Si", 0.1667, 0.3333, 0.3958], ["Si", 0.3333, 0.6667, 0.3958], ["Si", 0.3333, 0.1667, 0.3958], ["Si", 0.5, 0.5, 0.3958], ["Si", 0.6667, 0.8333, 0.3958], ["Si", 0.5, 1.0, 0.3958], ["Si", 0.6667, 0.3333, 0.3958], ["Si", 0.8333, 0.6667, 0.3958], ["Si", 0.8333, 0.1667, 0.3958], ["C", 0.1667, 0.6667, 0.3814], ["C", 0.3333, 0.0, 0.3814], ["C", 0.1667, 0.1667, 0.3814], ["C", 0.3333, 0.5, 0.3814], ["C", 0.5, 0.8333, 0.3814], ["C", 0.5, 0.3333, 0.3814], ["C", 0.6667, 0.6667, 0.3814], ["C", 0.8333, 0.0, 0.3814], ["C", 0.6667, 0.1667, 0.3814], ["C", 0.8333, 0.5, 0.3814], ["C", 0.0, 0.8333, 0.3814], ["C", 0.0, 0.3333, 0.3814], ["H", 0.1667, 0.6667, 0.3569], ["H", 0.3333, 0.0, 0.3569], ["H", 0.1667, 0.1667, 0.3569], ["H", 0.3333, 0.5, 0.3569], ["H", 0.5, 0.8333, 0.3569], ["H", 0.5, 0.3333, 0.3569], ["H", 0.6667, 0.6667, 0.3569], ["H", 0.8333, 0.0, 0.3569], ["H", 0.6667, 0.1667, 0.3569], ["H", 0.8333, 0.5, 0.3569], ["H", 0.0, 0.8333, 0.3569], ["H", 0.0, 0.3333, 0.3569], ["Si", 0.9986, 0.4994, 0.9984], ["Si", 0.1732, 0.8358, 0.9974], ["Si", 0.0022, 0.0008, 0.9973], ["Si", 0.1655, 0.3333, 0.9983], ["Si", 0.3352, 0.6671, 0.9993], ["Si", 0.3321, 0.1657, 0.0005], ["Si", 0.5007, 0.5023, 0.0025], ["Si", 0.6705, 0.8322, 0.001], ["Si", 0.5047, 0.0034, 0.003], ["Si", 0.6662, 0.3324, 0.0007], ["Si", 0.8346, 0.667, 0.0003], ["Si", 0.8322, 0.1639, 0.9975], ["C", 0.1663, 0.6661, 0.0127], ["C", 0.3345, 0.001, 0.0146], ["C", 0.1661, 0.1671, 0.0133], ["C", 0.3314, 0.4995, 0.014], ["C", 0.5019, 0.8329, 0.0147], ["C", 0.4992, 0.3324, 0.0147], ["C", 0.6686, 0.6662, 0.0155], ["C", 0.8372, 0.0018, 0.0135], ["C", 0.6715, 0.1693, 0.015], ["C", 0.8339, 0.4995, 0.0141], ["C", 0.0042, 0.8355, 0.0124], ["C", 0.9987, 0.3326, 0.0127], ["Si", 0.1662, 0.6665, 0.0567], ["Si", 0.3328, 0.9999, 0.0576], ["Si", 0.166, 0.1666, 0.057], ["Si", 0.3322, 0.4997, 0.0574], ["Si", 0.5002, 0.8329, 0.0577], ["Si", 0.4998, 0.3328, 0.0578], ["Si", 0.6673, 0.6668, 0.0581], ["Si", 0.8346, 0.001, 0.0569], ["Si", 0.6684, 0.1675, 0.0578], ["Si", 0.8338, 0.4999, 0.0574], ["Si", 0.0012, 0.8342, 0.0565], ["Si", 0.9995, 0.3331, 0.0567], ["C", 0.1667, 0.5, 0.0717], ["C", 0.3333, 0.8333, 0.0717], ["C", 0.1667, 1.0, 0.0717], ["C", 0.3333, 0.3333, 0.0717], ["C", 0.5, 0.6667, 0.0717], ["C", 0.5, 0.1667, 0.0717], ["C", 0.6667, 0.5, 0.0717], ["C", 0.8333, 0.8333, 0.0717], ["C", 0.6667, 1.0, 0.0717], ["C", 0.8333, 0.3333, 0.0717], ["C", 0.0, 0.6667, 0.0717], ["C", 0.0, 0.1667, 0.0717], ["Si", 0.1667, 0.5, 0.115], ["Si", 0.3333, 0.8333, 0.115], ["Si", 0.1667, 1.0, 0.115], ["Si", 0.3333, 0.3333, 0.115], ["Si", 0.5, 0.6667, 0.115], ["Si", 0.5, 0.1667, 0.115], ["Si", 0.6667, 0.5, 0.115], ["Si", 0.8333, 0.8333, 0.115], ["Si", 0.6667, 1.0, 0.115], ["Si", 0.8333, 0.3333, 0.115], ["Si", 0.0, 0.6667, 0.115], ["Si", 0.0, 0.1667, 0.115], ["C", 0.1667, 0.6667, 0.1294], ["C", 0.3333, 0.0, 0.1294], ["C", 0.1667, 0.1667, 0.1294], ["C", 0.3333, 0.5, 0.1294], ["C", 0.5, 0.8333, 0.1294], ["C", 0.5, 0.3333, 0.1294], ["C", 0.6667, 0.6667, 0.1294], ["C", 0.8333, 0.0, 0.1294], ["C", 0.6667, 0.1667, 0.1294], ["C", 0.8333, 0.5, 0.1294], ["C", 0.0, 0.8333, 0.1294], ["C", 0.0, 0.3333, 0.1294], ["Si", 0.1667, 0.6667, 0.1725], ["Si", 0.3333, 0.0, 0.1725], ["Si", 0.1667, 0.1667, 0.1725], ["Si", 0.3333, 0.5, 0.1725], ["Si", 0.5, 0.8333, 0.1725], ["Si", 0.5, 0.3333, 0.1725], ["Si", 0.6667, 0.6667, 0.1725], ["Si", 0.8333, 0.0, 0.1725], ["Si", 0.6667, 0.1667, 0.1725], ["Si", 0.8333, 0.5, 0.1725], ["Si", 0.0, 0.8333, 0.1725], ["Si", 0.0, 0.3333, 0.1725], ["C", 1.0, 0.5, 0.1867], ["C", 0.1667, 0.8333, 0.1867], ["C", 0.0, 0.0, 0.1867], ["C", 0.1667, 0.3333, 0.1867], ["C", 0.3333, 0.6667, 0.1867], ["C", 0.3333, 0.1667, 0.1867], ["C", 0.5, 0.5, 0.1867], ["C", 0.6667, 0.8333, 0.1867], ["C", 0.5, 1.0, 0.1867], ["C", 0.6667, 0.3333, 0.1867], ["C", 0.8333, 0.6667, 0.1867], ["C", 0.8333, 0.1667, 0.1867], ["Si", 1.0, 0.5, 0.23], ["Si", 0.1667, 0.8333, 0.23], ["Si", 0.0, 0.0, 0.23], ["Si", 0.1667, 0.3333, 0.23], ["Si", 0.3333, 0.6667, 0.23], ["Si", 0.3333, 0.1667, 0.23], ["Si", 0.5, 0.5, 0.23], ["Si", 0.6667, 0.8333, 0.23], ["Si", 0.5, 1.0, 0.23], ["Si", 0.6667, 0.3333, 0.23], ["Si", 0.8333, 0.6667, 0.23], ["Si", 0.8333, 0.1667, 0.23], ["C", 0.1667, 0.6667, 0.2444], ["C", 0.3333, 0.0, 0.2444], ["C", 0.1667, 0.1667, 0.2444], ["C", 0.3333, 0.5, 0.2444], ["C", 0.5, 0.8333, 0.2444], ["C", 0.5, 0.3333, 0.2444], ["C", 0.6667, 0.6667, 0.2444], ["C", 0.8333, 0.0, 0.2444], ["C", 0.6667, 0.1667, 0.2444], ["C", 0.8333, 0.5, 0.2444], ["C", 0.0, 0.8333, 0.2444], ["C", 0.0, 0.3333, 0.2444], ["H", 0.1667, 0.6667, 0.2688], ["H", 0.3333, 0.0, 0.2688], ["H", 0.1667, 0.1667, 0.2688], ["H", 0.3333, 0.5, 0.2688], ["H", 0.5, 0.8333, 0.2688], ["H", 0.5, 0.3333, 0.2688], ["H", 0.6667, 0.6667, 0.2688], ["H", 0.8333, 0.0, 0.2688], ["H", 0.6667, 0.1667, 0.2688], ["H", 0.8333, 0.5, 0.2688], ["H", 0.0, 0.8333, 0.2688], ["H", 0.0, 0.3333, 0.2688], ["N", 0.8224, 0.6539, 0.7659], ["N", 0.502, 0.9436, 0.8512], ["Ti", 0.6856, 0.6792, 0.7392], ["Ti", 0.4861, 0.3281, 0.6923], ["N", 0.1579, 0.7442, 0.7812], ["Ti", 0.0419, 0.2583, 0.8621], ["O", 0.154, 0.3314, 0.9606], ["Zr", 0.1412, 0.6515, 0.7367], ["O", 0.8136, 0.0591, 0.7927], ["O", 0.6651, 0.4061, 0.7989], ["O", 0.8666, 0.3756, 0.7125], ["Zr", 0.3361, 0.9964, 0.6946], ["N", 0.2969, 0.8031, 0.8929], ["O", 0.8502, 0.1698, 0.6641], ["O", 0.1594, 0.2944, 0.7729], ["N", 0.821, 0.1561, 0.9568], ["O", 0.1649, 0.3379, 0.6642], ["N", 0.4793, 0.4819, 0.6651], ["N", 0.2725, 0.319, 0.8565], ["Ti", 0.5157, 0.8067, 0.8768], ["O", 0.9949, 0.1749, 0.7103], ["N", 0.2151, 0.0392, 0.8838], ["N", 0.8279, 0.1748, 0.8587], ["O", 0.6735, 0.5759, 0.8516], ["N", 0.7999, 0.3216, 0.9097], ["Ti", 0.8251, 0.9948, 0.6899], ["O", 0.8566, 0.8524, 0.9003], ["Ti", 0.3551, 0.3684, 0.776], ["Ti", 0.3831, 0.0046, 0.8764], ["Zr", 0.4877, 0.4245, 0.8754], ["O", 0.9385, 0.6442, 0.895], ["O", 0.9621, 0.4735, 0.7668], ["N", 0.8559, 0.6712, 0.6633], ["Ti", 0.1669, 0.1657, 0.6944], ["O", 0.8338, 0.8362, 0.7128], ["O", 0.497, 0.6631, 0.7132], ["O", 0.0159, 0.161, 0.9073], ["Ti", 0.9959, 0.3412, 0.694], ["Ti", 0.2272, 0.1296, 0.8443], ["O", 0.6839, 0.8566, 0.8532], ["O", 0.4373, 0.5964, 0.8704], ["O", 0.2048, 0.8494, 0.9604], ["Zr", 0.379, 0.8491, 0.937], ["O", 0.8328, 0.7905, 0.8176], ["Ti", 0.5282, 0.2232, 0.8159], ["Ti", 0.4927, 0.3548, 0.9444], ["O", 0.6492, 0.7643, 0.7689], ["N", 0.5919, 0.9039, 0.9135], ["Ti", 0.6617, 0.1723, 0.9371], ["Zr", 0.7935, 0.9507, 0.93], ["Ti", 0.2979, 0.5019, 0.8382], ["Zr", 0.8621, 0.754, 0.8625], ["Zr", 0.6466, 0.0202, 0.7645], ["O", 0.3555, 0.6679, 0.6639], ["Zr", 0.0348, 0.5346, 0.8101], ["Ti", 0.35, 0.4984, 0.6909], ["Ti", 0.8321, 0.5063, 0.6851], ["O", 0.082, 0.3711, 0.8247], ["Zr", 0.6499, 0.6055, 0.8023], ["N", 0.9881, 0.9943, 0.6654], ["Ti", 0.9828, 0.8302, 0.6889], ["O", 0.3305, 0.1737, 0.9621], ["O", 0.4773, 0.9741, 0.664], ["N", 0.4179, 0.5144, 0.8066], ["O", 0.4608, 0.877, 0.7839], ["O", 0.6276, 0.4713, 0.9131], ["O", 0.8347, 0.6576, 0.9632], ["O", 0.6864, 0.8259, 0.9645], ["N", 0.2367, 0.6535, 0.8335], ["O", 0.5429, 0.4858, 0.7582], ["O", 0.3609, 0.2282, 0.7994], ["Ti", 0.6982, 0.0208, 0.8347], ["O", 0.9849, 0.4897, 0.9596], ["O", 0.6692, 0.3546, 0.6624], ["O", 0.1622, 0.4929, 0.7131], ["O", 0.0425, 0.0004, 0.7739], ["O", 0.8939, 0.4571, 0.8461], ["O", 0.9979, 0.6731, 0.7124], ["O", 0.1537, 0.9986, 0.7121], ["O", 0.3549, 0.3117, 0.9138], ["O", 0.5162, 0.0158, 0.9659], ["O", 0.6885, 0.4834, 0.7134], ["O", 0.6305, 0.1323, 0.8095], ["Zr", 0.1726, 0.1159, 0.9234], ["O", 0.4833, 0.0899, 0.9124], ["Ti", 0.5095, 0.8211, 0.6923], ["Zr", 0.1107, 0.6327, 0.8756], ["N", 0.6662, 0.8614, 0.6648], ["O", 0.0245, 0.7293, 0.836], ["O", 0.3285, 0.8174, 0.7165], ["O", 0.6675, 0.2059, 0.7542], ["N", 0.0418, 0.0895, 0.8348], ["Zr", 0.0093, 0.3362, 0.9302], ["Ti", 0.757, 0.3014, 0.8671], ["Ti", 0.0176, 0.133, 0.7939], ["O", 0.4981, 0.4992, 0.9649], ["O", 0.479, 0.1761, 0.714], ["O", 0.0086, 0.0074, 0.9591], ["N", 0.6537, 0.3259, 0.9607], ["N", 0.0973, 0.4372, 0.8879], ["N", 0.3286, 0.1689, 0.6658], ["Ti", 0.3212, 0.8388, 0.8119], ["O", 0.6597, 0.9652, 0.7182], ["O", 0.3152, 0.0048, 0.8282], ["O", 0.9825, 0.4775, 0.6621], ["Zr", 0.7517, 0.4186, 0.7542], ["Zr", 0.8274, 0.5226, 0.9317], ["Zr", 0.9964, 0.8102, 0.7905], ["N", 0.3261, 0.3315, 0.7134], ["N", 0.5467, 0.2648, 0.8574], ["O", 0.3428, 0.6781, 0.962], ["O", 0.1602, 0.8509, 0.6633]]}, "structure_after_r2scan": {"lattice_angstrom": [[9.228, 5.328, 0.0], [-9.228, 5.328, 0.0], [0.0, 0.0, 43.795]], "sites_fractional": [["Si", 0.9966, 0.4958, 0.625], ["Si", 0.1638, 0.8346, 0.6261], ["Si", 0.997, 0.9982, 0.6257], ["Si", 0.1654, 0.3329, 0.6258], ["Si", 0.3347, 0.6654, 0.6259], ["Si", 0.3313, 0.1663, 0.6265], ["Si", 0.4974, 0.4973, 0.6267], ["Si", 0.6652, 0.835, 0.6254], ["Si", 0.4953, 0.9947, 0.6262], ["Si", 0.6643, 0.3343, 0.625], ["Si", 0.8341, 0.6665, 0.6248], ["Si", 0.8338, 0.1656, 0.6262], ["C", 0.1656, 0.666, 0.6131], ["C", 0.332, 0.9995, 0.6117], ["C", 0.1648, 0.1661, 0.612], ["C", 0.3315, 0.4986, 0.6114], ["C", 0.4978, 0.8319, 0.6109], ["C", 0.4978, 0.3319, 0.6112], ["C", 0.6651, 0.6661, 0.6124], ["C", 0.8323, 0.0002, 0.611], ["C", 0.6647, 0.1647, 0.6132], ["C", 0.8322, 0.4984, 0.6105], ["C", 0.9992, 0.8337, 0.6107], ["C", 0.9992, 0.3316, 0.6112], ["Si", 0.1666, 0.6666, 0.5688], ["Si", 0.3331, 0.0, 0.5685], ["Si", 0.1663, 0.1665, 0.5685], ["Si", 0.333, 0.4996, 0.5684], ["Si", 0.4995, 0.833, 0.5681], ["Si", 0.4993, 0.3329, 0.5683], ["Si", 0.6662, 0.6664, 0.5687], ["Si", 0.8333, 0.0, 0.5682], ["Si", 0.6661, 0.166, 0.5689], ["Si", 0.8331, 0.4997, 0.5679], ["Si", 1.0, 0.8336, 0.5681], ["Si", 0.9999, 0.3327, 0.5682], ["C", 0.1667, 0.5, 0.554], ["C", 0.3333, 0.8333, 0.554], ["C", 0.1667, 1.0, 0.554], ["C", 0.3333, 0.3333, 0.554], ["C", 0.5, 0.6667, 0.554], ["C", 0.5, 0.1667, 0.554], ["C", 0.6667, 0.5, 0.554], ["C", 0.8333, 0.8333, 0.554], ["C", 0.6667, 1.0, 0.554], ["C", 0.8333, 0.3333, 0.554], ["C", 0.0, 0.6667, 0.554], ["C", 0.0, 0.1667, 0.554], ["Si", 0.1667, 0.5, 0.5108], ["Si", 0.3333, 0.8333, 0.5108], ["Si", 0.1667, 1.0, 0.5108], ["Si", 0.3333, 0.3333, 0.5108], ["Si", 0.5, 0.6667, 0.5108], ["Si", 0.5, 0.1667, 0.5108], ["Si", 0.6667, 0.5, 0.5108], ["Si", 0.8333, 0.8333, 0.5108], ["Si", 0.6667, 1.0, 0.5108], ["Si", 0.8333, 0.3333, 0.5108], ["Si", 0.0, 0.6667, 0.5108], ["Si", 0.0, 0.1667, 0.5108], ["C", 0.1667, 0.6667, 0.4964], ["C", 0.3333, 0.0, 0.4964], ["C", 0.1667, 0.1667, 0.4964], ["C", 0.3333, 0.5, 0.4964], ["C", 0.5, 0.8333, 0.4964], ["C", 0.5, 0.3333, 0.4964], ["C", 0.6667, 0.6667, 0.4964], ["C", 0.8333, 0.0, 0.4964], ["C", 0.6667, 0.1667, 0.4964], ["C", 0.8333, 0.5, 0.4964], ["C", 0.0, 0.8333, 0.4964], ["C", 0.0, 0.3333, 0.4964], ["Si", 0.1667, 0.6667, 0.4533], ["Si", 0.3333, 0.0, 0.4533], ["Si", 0.1667, 0.1667, 0.4533], ["Si", 0.3333, 0.5, 0.4533], ["Si", 0.5, 0.8333, 0.4533], ["Si", 0.5, 0.3333, 0.4533], ["Si", 0.6667, 0.6667, 0.4533], ["Si", 0.8333, 0.0, 0.4533], ["Si", 0.6667, 0.1667, 0.4533], ["Si", 0.8333, 0.5, 0.4533], ["Si", 0.0, 0.8333, 0.4533], ["Si", 0.0, 0.3333, 0.4533], ["C", 1.0, 0.5, 0.439], ["C", 0.1667, 0.8333, 0.439], ["C", 0.0, 0.0, 0.439], ["C", 0.1667, 0.3333, 0.439], ["C", 0.3333, 0.6667, 0.439], ["C", 0.3333, 0.1667, 0.439], ["C", 0.5, 0.5, 0.439], ["C", 0.6667, 0.8333, 0.439], ["C", 0.5, 1.0, 0.439], ["C", 0.6667, 0.3333, 0.439], ["C", 0.8333, 0.6667, 0.439], ["C", 0.8333, 0.1667, 0.439], ["Si", 1.0, 0.5, 0.3958], ["Si", 0.1667, 0.8333, 0.3958], ["Si", 0.0, 0.0, 0.3958], ["Si", 0.1667, 0.3333, 0.3958], ["Si", 0.3333, 0.6667, 0.3958], ["Si", 0.3333, 0.1667, 0.3958], ["Si", 0.5, 0.5, 0.3958], ["Si", 0.6667, 0.8333, 0.3958], ["Si", 0.5, 1.0, 0.3958], ["Si", 0.6667, 0.3333, 0.3958], ["Si", 0.8333, 0.6667, 0.3958], ["Si", 0.8333, 0.1667, 0.3958], ["C", 0.1667, 0.6667, 0.3814], ["C", 0.3333, 0.0, 0.3814], ["C", 0.1667, 0.1667, 0.3814], ["C", 0.3333, 0.5, 0.3814], ["C", 0.5, 0.8333, 0.3814], ["C", 0.5, 0.3333, 0.3814], ["C", 0.6667, 0.6667, 0.3814], ["C", 0.8333, 0.0, 0.3814], ["C", 0.6667, 0.1667, 0.3814], ["C", 0.8333, 0.5, 0.3814], ["C", 0.0, 0.8333, 0.3814], ["C", 0.0, 0.3333, 0.3814], ["H", 0.1667, 0.6667, 0.3569], ["H", 0.3333, 0.0, 0.3569], ["H", 0.1667, 0.1667, 0.3569], ["H", 0.3333, 0.5, 0.3569], ["H", 0.5, 0.8333, 0.3569], ["H", 0.5, 0.3333, 0.3569], ["H", 0.6667, 0.6667, 0.3569], ["H", 0.8333, 0.0, 0.3569], ["H", 0.6667, 0.1667, 0.3569], ["H", 0.8333, 0.5, 0.3569], ["H", 0.0, 0.8333, 0.3569], ["H", 0.0, 0.3333, 0.3569], ["Si", 0.9986, 0.5002, 0.9988], ["Si", 0.1728, 0.8361, 0.9978], ["Si", 0.0024, 0.0015, 0.9979], ["Si", 0.166, 0.3351, 0.9993], ["Si", 0.3357, 0.6681, 0.9996], ["Si", 0.3312, 0.1654, 0.0008], ["Si", 0.4999, 0.5023, 0.0026], ["Si", 0.6706, 0.8319, 0.0011], ["Si", 0.5043, 0.0031, 0.003], ["Si", 0.6657, 0.3323, 0.0004], ["Si", 0.8343, 0.6666, 0.0001], ["Si", 0.8325, 0.1643, 0.9977], ["C", 0.1664, 0.6666, 0.0129], ["C", 0.3345, 0.0012, 0.0147], ["C", 0.1661, 0.1678, 0.0137], ["C", 0.332, 0.5008, 0.0144], ["C", 0.5024, 0.8334, 0.0148], ["C", 0.4989, 0.3326, 0.0147], ["C", 0.6684, 0.6658, 0.0154], ["C", 0.8367, 0.0017, 0.0137], ["C", 0.671, 0.1693, 0.0149], ["C", 0.8336, 0.4995, 0.0141], ["C", 0.0037, 0.8353, 0.0125], ["C", 0.9985, 0.3334, 0.0131], ["Si", 0.1661, 0.6665, 0.0567], ["Si", 0.3328, 0.9999, 0.0576], ["Si", 0.166, 0.1666, 0.0571], ["Si", 0.3324, 0.5001, 0.0575], ["Si", 0.5004, 0.8329, 0.0576], ["Si", 0.4997, 0.3327, 0.0578], ["Si", 0.6672, 0.6665, 0.058], ["Si", 0.8345, 0.001, 0.057], ["Si", 0.6684, 0.1676, 0.0577], ["Si", 0.8335, 0.4996, 0.0573], ["Si", 0.001, 0.8339, 0.0565], ["Si", 0.9991, 0.333, 0.0568], ["C", 0.1667, 0.5, 0.0717], ["C", 0.3333, 0.8333, 0.0717], ["C", 0.1667, 1.0, 0.0717], ["C", 0.3333, 0.3333, 0.0717], ["C", 0.5, 0.6667, 0.0717], ["C", 0.5, 0.1667, 0.0717], ["C", 0.6667, 0.5, 0.0717], ["C", 0.8333, 0.8333, 0.0717], ["C", 0.6667, 1.0, 0.0717], ["C", 0.8333, 0.3333, 0.0717], ["C", 0.0, 0.6667, 0.0717], ["C", 0.0, 0.1667, 0.0717], ["Si", 0.1667, 0.5, 0.115], ["Si", 0.3333, 0.8333, 0.115], ["Si", 0.1667, 1.0, 0.115], ["Si", 0.3333, 0.3333, 0.115], ["Si", 0.5, 0.6667, 0.115], ["Si", 0.5, 0.1667, 0.115], ["Si", 0.6667, 0.5, 0.115], ["Si", 0.8333, 0.8333, 0.115], ["Si", 0.6667, 1.0, 0.115], ["Si", 0.8333, 0.3333, 0.115], ["Si", 0.0, 0.6667, 0.115], ["Si", 0.0, 0.1667, 0.115], ["C", 0.1667, 0.6667, 0.1294], ["C", 0.3333, 0.0, 0.1294], ["C", 0.1667, 0.1667, 0.1294], ["C", 0.3333, 0.5, 0.1294], ["C", 0.5, 0.8333, 0.1294], ["C", 0.5, 0.3333, 0.1294], ["C", 0.6667, 0.6667, 0.1294], ["C", 0.8333, 0.0, 0.1294], ["C", 0.6667, 0.1667, 0.1294], ["C", 0.8333, 0.5, 0.1294], ["C", 0.0, 0.8333, 0.1294], ["C", 0.0, 0.3333, 0.1294], ["Si", 0.1667, 0.6667, 0.1725], ["Si", 0.3333, 0.0, 0.1725], ["Si", 0.1667, 0.1667, 0.1725], ["Si", 0.3333, 0.5, 0.1725], ["Si", 0.5, 0.8333, 0.1725], ["Si", 0.5, 0.3333, 0.1725], ["Si", 0.6667, 0.6667, 0.1725], ["Si", 0.8333, 0.0, 0.1725], ["Si", 0.6667, 0.1667, 0.1725], ["Si", 0.8333, 0.5, 0.1725], ["Si", 0.0, 0.8333, 0.1725], ["Si", 0.0, 0.3333, 0.1725], ["C", 1.0, 0.5, 0.1867], ["C", 0.1667, 0.8333, 0.1867], ["C", 0.0, 0.0, 0.1867], ["C", 0.1667, 0.3333, 0.1867], ["C", 0.3333, 0.6667, 0.1867], ["C", 0.3333, 0.1667, 0.1867], ["C", 0.5, 0.5, 0.1867], ["C", 0.6667, 0.8333, 0.1867], ["C", 0.5, 1.0, 0.1867], ["C", 0.6667, 0.3333, 0.1867], ["C", 0.8333, 0.6667, 0.1867], ["C", 0.8333, 0.1667, 0.1867], ["Si", 1.0, 0.5, 0.23], ["Si", 0.1667, 0.8333, 0.23], ["Si", 0.0, 0.0, 0.23], ["Si", 0.1667, 0.3333, 0.23], ["Si", 0.3333, 0.6667, 0.23], ["Si", 0.3333, 0.1667, 0.23], ["Si", 0.5, 0.5, 0.23], ["Si", 0.6667, 0.8333, 0.23], ["Si", 0.5, 1.0, 0.23], ["Si", 0.6667, 0.3333, 0.23], ["Si", 0.8333, 0.6667, 0.23], ["Si", 0.8333, 0.1667, 0.23], ["C", 0.1667, 0.6667, 0.2444], ["C", 0.3333, 0.0, 0.2444], ["C", 0.1667, 0.1667, 0.2444], ["C", 0.3333, 0.5, 0.2444], ["C", 0.5, 0.8333, 0.2444], ["C", 0.5, 0.3333, 0.2444], ["C", 0.6667, 0.6667, 0.2444], ["C", 0.8333, 0.0, 0.2444], ["C", 0.6667, 0.1667, 0.2444], ["C", 0.8333, 0.5, 0.2444], ["C", 0.0, 0.8333, 0.2444], ["C", 0.0, 0.3333, 0.2444], ["H", 0.1667, 0.6667, 0.2688], ["H", 0.3333, 0.0, 0.2688], ["H", 0.1667, 0.1667, 0.2688], ["H", 0.3333, 0.5, 0.2688], ["H", 0.5, 0.8333, 0.2688], ["H", 0.5, 0.3333, 0.2688], ["H", 0.6667, 0.6667, 0.2688], ["H", 0.8333, 0.0, 0.2688], ["H", 0.6667, 0.1667, 0.2688], ["H", 0.8333, 0.5, 0.2688], ["H", 0.0, 0.8333, 0.2688], ["H", 0.0, 0.3333, 0.2688], ["N", 0.8172, 0.6478, 0.766], ["N", 0.5314, 0.9668, 0.8545], ["Ti", 0.6864, 0.6759, 0.7396], ["Ti", 0.484, 0.3256, 0.6921], ["N", 0.1611, 0.7474, 0.7804], ["Ti", 0.0623, 0.2771, 0.8664], ["O", 0.156, 0.3384, 0.9619], ["Zr", 0.141, 0.6502, 0.7356], ["O", 0.816, 0.0638, 0.7943], ["O", 0.6592, 0.4073, 0.7986], ["O", 0.8594, 0.3657, 0.7134], ["Zr", 0.3373, 0.9973, 0.6947], ["N", 0.305, 0.8083, 0.8925], ["O", 0.8496, 0.1669, 0.664], ["O", 0.1625, 0.2974, 0.7736], ["N", 0.8253, 0.159, 0.957], ["O", 0.1632, 0.336, 0.6642], ["N", 0.4797, 0.4809, 0.6655], ["N", 0.273, 0.3256, 0.8575], ["Ti", 0.5281, 0.8176, 0.8781], ["O", 0.9925, 0.1712, 0.7104], ["N", 0.2206, 0.0394, 0.8825], ["N", 0.8504, 0.1752, 0.863], ["O", 0.6795, 0.5839, 0.8523], ["N", 0.7948, 0.3195, 0.9094], ["Ti", 0.8228, 0.9897, 0.6891], ["O", 0.8851, 0.8777, 0.9013], ["Ti", 0.3563, 0.3702, 0.7778], ["Ti", 0.3892, 0.0062, 0.8767], ["Zr", 0.4921, 0.435, 0.8765], ["O", 0.9401, 0.6521, 0.8953], ["O", 0.9603, 0.4739, 0.7671], ["N", 0.8536, 0.6665, 0.6637], ["Ti", 0.1639, 0.1622, 0.6942], ["O", 0.8342, 0.8339, 0.7123], ["O", 0.4892, 0.6617, 0.7128], ["O", 0.0364, 0.1781, 0.9081], ["Ti", 0.9906, 0.3351, 0.6938], ["Ti", 0.2372, 0.1376, 0.8437], ["O", 0.7012, 0.8615, 0.8563], ["O", 0.4396, 0.6044, 0.8714], ["O", 0.2042, 0.8505, 0.9607], ["Zr", 0.3779, 0.8515, 0.9377], ["O", 0.8308, 0.7935, 0.8163], ["Ti", 0.5358, 0.2242, 0.8183], ["Ti", 0.4906, 0.3532, 0.9447], ["O", 0.6551, 0.7781, 0.7669], ["N", 0.598, 0.9073, 0.9152], ["Ti", 0.6628, 0.1745, 0.9361], ["Zr", 0.7998, 0.9556, 0.9315], ["Ti", 0.3028, 0.5129, 0.839], ["Zr", 0.8665, 0.771, 0.8625], ["Zr", 0.6533, 0.9992, 0.7632], ["O", 0.3527, 0.6649, 0.6636], ["Zr", 0.0383, 0.53, 0.8103], ["Ti", 0.3473, 0.496, 0.6906], ["Ti", 0.828, 0.5023, 0.6855], ["O", 0.0928, 0.3821, 0.8256], ["Zr", 0.6515, 0.6036, 0.8031], ["N", 0.9889, 0.9923, 0.6654], ["Ti", 0.982, 0.8272, 0.6888], ["O", 0.329, 0.1723, 0.9626], ["O", 0.4757, 0.9717, 0.664], ["N", 0.4223, 0.521, 0.8081], ["O", 0.4763, 0.8943, 0.7872], ["O", 0.6273, 0.4788, 0.9139], ["O", 0.8345, 0.6557, 0.9631], ["O", 0.6896, 0.8257, 0.9648], ["N", 0.2403, 0.6633, 0.8336], ["O", 0.5352, 0.4933, 0.7584], ["O", 0.3618, 0.2318, 0.8016], ["Ti", 0.7234, 0.0312, 0.8373], ["O", 0.9851, 0.4916, 0.96], ["O", 0.6665, 0.3532, 0.6626], ["O", 0.1575, 0.4888, 0.7128], ["O", 0.0341, 0.9954, 0.7716], ["O", 0.9029, 0.4643, 0.8464], ["O", 0.9955, 0.6713, 0.7124], ["O", 0.1543, 0.998, 0.7121], ["O", 0.3556, 0.3046, 0.9136], ["O", 0.517, 0.0148, 0.966], ["O", 0.6866, 0.4768, 0.7147], ["O", 0.6909, 0.1948, 0.8235], ["Zr", 0.1735, 0.1067, 0.923], ["O", 0.4804, 0.0883, 0.9133], ["Ti", 0.5061, 0.8175, 0.691], ["Zr", 0.1106, 0.6452, 0.8752], ["N", 0.6647, 0.8575, 0.6644], ["O", 0.0274, 0.7407, 0.8363], ["O", 0.3278, 0.8167, 0.7166], ["O", 0.6619, 0.1895, 0.7618], ["N", 0.0512, 0.0844, 0.8328], ["Zr", 0.012, 0.3397, 0.9322], ["Ti", 0.7644, 0.295, 0.8637], ["Ti", 0.0212, 0.1311, 0.7935], ["O", 0.4933, 0.4971, 0.9652], ["O", 0.4818, 0.1752, 0.7146], ["O", 0.0088, 0.0097, 0.9599], ["N", 0.6532, 0.3256, 0.9604], ["N", 0.0996, 0.4474, 0.8888], ["N", 0.3291, 0.167, 0.666], ["Ti", 0.3146, 0.8396, 0.81], ["O", 0.6605, 0.9643, 0.7167], ["O", 0.3334, 0.0111, 0.8284], ["O", 0.9772, 0.4725, 0.6626], ["Zr", 0.7493, 0.4041, 0.7548], ["Zr", 0.8244, 0.5218, 0.9311], ["Zr", 0.9928, 0.8103, 0.7899], ["N", 0.3241, 0.3283, 0.7129], ["N", 0.5393, 0.2729, 0.858], ["O", 0.3435, 0.6812, 0.9624], ["O", 0.1597, 0.8489, 0.6635]]}, "definitions": "The barrier for holes is the channel's valence edge less the insulator's, and that for electrons is the insulator's conduction edge less the channel's. By our own rule, the glass's valence edge passes over one filled level for every 20 anions, which in oxides usually puts it 0.2 to 0.7 eV under the highest, and with nitrogen can put it further. Its conduction edge passes over up to as many empty levels that are spread over fewer than ten atoms.", "run_times": ["r²SCAN and HSE06 on the channel's crystal (8 atoms): 8 s on 16 vCPUs (Intel Xeon).", "melt, quench and vibrations of the glass with PET-MAD, 6 runs (104 atoms): 2,032 to 2,480 s each on 4 vCPUs (AMD EPYC).", "r²SCAN relaxation of the glass in the DFT code, 6 runs (104 atoms): 217 to 695 s each on 16 vCPUs (Intel Xeon).", "levels of the glass in the DFT code, once with HSE06 and twice with dielectric-dependent PBE0, 6 runs (104 atoms): 443 to 701 s each on 16 vCPUs (Intel Xeon).", "melt and quench of the insulator on the channel with PET-MAD, 10 runs (280 atoms): 1,261 to 2,161 s each on 16 vCPUs (AMD EPYC).", "r²SCAN relaxation of the stack in the DFT code, 10 runs (376 atoms): 255 to 685 s each on 16 vCPUs (Intel Xeon)."]}